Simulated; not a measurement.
{"formula": "LiCa2TcN4", "space_group": "Pmn2_1", "property": "relaxed structure and formation energy", "method": {"name": "r²SCAN", "program": "dft", "known_error": "On compounds other than oxides and halides in our tests, it missed measured formation enthalpies by 0.06 eV per atom and volumes by 1.6% on average. Its competing phases and elements may have used any of our builds. Put on one zero, their energies agreed within 0.13 meV per atom in nine of ten, but about one magnetic run in fifty ended in another state."}, "notes": ["A learned potential took the relaxation's first steps, and DFT finished it. No distortion of lower symmetry was looked for, except any that an order of spins or orbitals brings, so the crystal may be unstable against one.", "The hull is built from a list of measured and predicted phases of these elements, in the same method. Most of those were relaxed by a learned potential and then loosely by DFT, which in a few left the potential's cell as it was.", "In our tests the cohesive energies of 22 transition metals missed by 0.4 eV per atom on average, and a compound carries its elements' errors in proportion.", "The density takes Tc's mass number as 98.", "A label such as N1 counts that element's sites, in the structure's order.", "The formation energy is relative to bcc Li, fcc Ca, hcp Tc and N₂ molecules.", "Our list of phases has no other structure of this formula, so none was compared.", "Technetium has no stable isotope, so this crystal is radioactive.", "The gap in r²SCAN is typically 20 to 30% too narrow, by our tests."], "values": {"formation_energy_eV_per_atom": -0.856, "energy_above_hull_meV_per_atom": 0, "cohesive_energy_eV_per_atom": 4.75, "band_gap_eV": 2.51, "gap_is_direct": false, "least_direct_gap_eV": 2.66, "density_g_per_cm3": 3.26, "volume_Å3_per_atom": 15.35, "magnetic_order": "none", "dimensions_of_bonding": 3, "is_polar": true, "nearest_neighbours_Å": {"Tc–N": 1.77, "Li–N": 1.95, "Ca–N": 2.27}, "neighbours": {"Li": "4 N (1 at 1.95, 1 at 1.99 and 2 at 2.54 Å, the nearest two 105° apart) [LiN₄, with angles of 100, 105, 110 and 127°]", "Ca": "5 N (4 at 2.27 to 2.46 and 1 at 2.77 Å)", "Tc": "4 N (1 at 1.77, 1 at 1.80 and 2 at 1.83 Å) [TcN₄ tetrahedron, angles 104 to 115°]", "N1": "1 Tc at 1.80 Å, 1 Li at 1.99 Å and 2 Ca at 2.32 Å", "N2": "1 Tc at 1.77 Å, 1 Li at 1.95 Å and 2 Ca at 2.27 Å", "N3": "1 Tc at 1.83 Å, 3 Ca (1 at 2.39, 1 at 2.46 and 1 at 2.77 Å) and 1 Li at 2.54 Å"}, "shortest_distances_of_other_pairs_Å": {"Li–Tc": 3.18, "Ca–Tc": 3.18, "Li–Ca": 3.22, "Ca–Ca": 3.51}, "lowest_mixture_of_other_formulas": [{"formula": "Ca3TcN4", "space_group": "Pmn2_1", "share_of_atoms": 0.667, "formation_energy_eV_per_atom": -0.94, "structure_is_from": "OQMD"}, {"formula": "Li5TcN4", "space_group": "Pmmn", "share_of_atoms": 0.208, "formation_energy_eV_per_atom": -0.701, "structure_is_by_analogy": true}, {"formula": "LiTcN2", "space_group": "P6_3/mmc", "share_of_atoms": 0.083, "formation_energy_eV_per_atom": -0.589, "structure_is_from": "our own calculations"}, {"formula": "N2", "space_group": "Pa-3", "share_of_atoms": 0.042, "formation_energy_eV_per_atom": -0.016, "structure_is_from": "the Materials Project"}], "energy_above_that_mixture_meV_per_atom": -34}, "structure": {"cell": {"a": 7.635, "b": 6.232, "c": 5.162}, "sites": [["Li", "2a", 0, 0.1406, 0], ["Ca", "4b", 0.2443, 0.3088, 0.4673], ["Tc", "2a", 0, 0.8312, 0.511], ["N", "2a", 0, 0.0999, 0.3833], ["N", "2a", 0, 0.8528, 0.8539], ["N", "4b", 0.2021, 0.6872, 0.4365]], "relaxed_in": "r²SCAN", "before_relaxation": {"source": "a calculated one from the Alexandria database", "space_group": "Pmn2_1", "cell": {"a": 7.611, "b": 6.257, "c": 5.285}, "sites": [["Li", "2a", 0, 0.1444, 0], ["Ca", "4b", 0.2454, 0.308, 0.471], ["Tc", "2a", 0, 0.83, 0.5085], ["N", "2a", 0, 0.0998, 0.3795], ["N", "2a", 0, 0.8539, 0.8483], ["N", "4b", 0.2051, 0.6856, 0.4322]]}}, "notes_on_the_results": {"notes": ["Through its 4 N, Li shares edges with 2 Ca, and corners with 6 Ca and 4 Tc. Through its 5 N, Ca shares edges with 1 Li, 2 Ca and 1 Tc, and corners with 3 Li, 4 Ca (Ca–N–Ca 107 to 162°) and 3 Tc. Through its 4 N, Tc shares edges with 2 Ca, and corners with 4 Li and 6 Ca.", "No moments survive from a start with parallel spins.", "The band gap is indirect, from a point near k = (0.27, 0.49, 0) to the zone-boundary point k = (0.5, 0.5, 0.5). The least direct gap lies at a point near k = (0.5, 0.4, 0.39). Here k is in the reciprocal axes of the conventional cell."]}, "run_times": {"relaxation_and_ground_state": ["The learned potential PET-MAD, first guess at the structure, which DFT may not use (16 atoms): 10 s on 4 vCPUs (AMD EPYC).", "r²SCAN single point, 2 runs (16 atoms): 28 s (160 k-points) and 43 s (54 k-points, spin-polarised) on 4 vCPUs (Intel Xeon).", "r²SCAN relaxation (16 atoms, 54 k-points, 7 steps): 36 s on 4 vCPUs (Intel Xeon).", "r²SCAN single point with band energies (16 atoms, 54 k-points, bands at 72 k-points): 12 s on 16 vCPUs (Intel Xeon).", "r²SCAN single point with band energies, 2 runs (16 atoms, 54 k-points): 37 s (bands at 27 k-points) and 38 s (bands at 37 k-points) on 4 vCPUs (Intel Xeon).", "Together these used 16 vCPU-minutes."]}}